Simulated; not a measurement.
{"molecule": "GeH(NH2)3", "what": "The cross section and rate for the ionisation of triaminogermane by electrons, with its polarisability, in the gas", "formula": "H7GeN3", "ligands": {"NH2": "amido"}, "about": "Each species is calculated as one molecule in vacuum, in its lowest form found. Molecules are chosen to fill series, and some have never been made.", "series": ["The ions of MH(NH2)3, in the gas", "The ions of Ge(NH2)3X, in the gas", "The ions of GeHX3, in the gas", "The ions of GeH₄₋ₙ(NH2)ₙ, in the gas", "The ions of GeH(NH2)ₙ, in the gas"], "method": {"structure": "The lowest form found of the neutral, a singlet, from starts that the learned potential OrbMol-v2 proposed. It was relaxed in ωB97X-D3(BJ), in PySCF.", "cross_section": "The binary-encounter-Bethe (BEB) model of Kim and Rudd (Phys. Rev. A 50, 3954), a formula with no fitted constant, on the binding and kinetic energies of Hartree–Fock orbitals from PySCF 2.15.1. Those are in def2-TZVP. The level with the largest share (99%) of the orbital that ωB97X-D3(BJ)'s ion lacks is moved to ωB97M-V's vertical ionisation energy, as is any that lies above that, and the others keep Hartree–Fock's energies, which are often too deep. The rates depend strongly on those levels, so they're rougher than the peak. It's the total over all the ions that a collision gives, but leaves out excitation followed by autoionisation. Orbitals of like energies are listed together. Atoms beyond Ne have that basis uncontracted, and SBKJC core potentials, after Huo and Kim (Chem. Phys. Lett. 319, 576). Ionisation from those cores is left out.", "on_G₀W₀'s_levels": "The same sum, on ωB97X-D3(BJ)'s orbitals in that basis, with their binding energies from PySCF's G₀W₀ (density-fitted, by analytic continuation), and with no level moved. Each estimates a band of the photoelectron spectrum, without spin–orbit coupling, though beyond about 20 eV a real band often breaks up into satellites. Levels that DFT puts deeper than 40 eV only keep DFT's energies, and are marked so. A level's make-up is Löwdin's, in the free atoms' orbitals.", "dipole_and_polarisability": "ωB97M-V without its VV10 term, in PySCF, with all electrons in x2c-TZVPPall and diffuse functions. The polarisability is the electronic part alone, from the dipole in small static fields."}, "checks_against_measurements": ["On 13 measured peak cross sections of main-group molecules (etchants, CO2 and halides of Si, Ga, Ge and Sn), BEB on Hartree–Fock's levels is off by a mean of 1.54 Å² (20.6%), and it misses the limits that were set beforehand (20% in values, 50% in their differences, and 85% of those with the right sign). Its mean signed error is -9.8%, and its largest is 3.71 Å². Its differences between related molecules are 38% off, and 10 of the 11 that are clearly not zero have the right sign. On those 13, BEB on G₀W₀'s levels is off by 22.7%, and misses the limits too. On 7 more (alcohols, oxides of nitrogen and C2H2), which are too few to judge, the two are off by 12.5% and 20.6%, or 16.1% and 19.5% with a rough value for SiMe4.", "The rates, and the cross sections away from the peak, aren't checked.", "On 240 measured photoelectron bands up to 20 eV, of 50 small closed-shell molecules with no metal (matched in order), G₀W₀ is off by a mean of 0.24 eV (1.6%) and at most 1.0 eV, which passes the limit of 3% that was set beforehand. On 58 measured first bands of closed shells, many with heavy atoms, G₀W₀ is off by a mean of 0.15 eV (1.3%) and at most 0.5 eV, which passes the limit of 3% that was set beforehand. Radicals' aren't checked.", "On 16 measured polarisabilities (of hydrides, halides, three metallocenes and OsO4), ωB97M-V is off by a mean of 0.31 Å³ (3.6%), which passes the limit of 6% that was set beforehand, as do its trends. It had no case like this one, so this counts as unchecked."], "vertical_ionisation_energy_eV": {"ωB97M-V": 9.28, "PBE0-D3(BJ)": 8.92, "r²SCAN-D4": 8.65, "B2GP-PLYP-D3(BJ)": 9.17, "CCSD(T)": 9.28}, "Hartree–Fock_orbitals_[binding_eV,kinetic_eV,electrons]": [[10.4, 42.8, 2, "moved to the ionisation energy"], [10.8, 38.0, 2], [11.8, 39.3, 2], [13.2, 26.6, 2], [14.1, 35.8, 2], [14.8, 37.5, 2], [17.1, 35.6, 2], [17.6, 33.4, 4], [19.5, 23.7, 2], [30.0, 49.5, 4], [31.0, 44.5, 2], [422.5, 601.9, 6]], "BEB_cross_section_Å²": {"10 eV": 0.0935, "12 eV": 0.501, "15 eV": 1.59, "20 eV": 3.87, "30 eV": 7.4, "50 eV": 10.4, "70 eV": 11.1, "100 eV": 10.8, "200 eV": 8.65, "500 eV": 5.08, "1000 eV": 3.08}, "its_peak": {"eV": 76, "Å²": 11.1}, "BEB_rate_coefficient_for_Maxwellian_electrons_m³_per_s": {"kT = 2 eV": {"value": 2.8e-16, "with_the_methods'_highest_and_lowest_ionisation_energies": [2.8e-16, 3.6e-16]}, "kT = 3 eV": {"value": 2.2e-15, "with_the_methods'_highest_and_lowest_ionisation_energies": [2.2e-15, 2.6e-15]}, "kT = 5 eV": {"value": 1.4e-14, "with_the_methods'_highest_and_lowest_ionisation_energies": [1.4e-14, 1.6e-14]}, "kT = 10 eV": {"value": 7.5e-14, "with_the_methods'_highest_and_lowest_ionisation_energies": [7.5e-14, 7.8e-14]}}, "on_G₀W₀'s_levels": {"G₀W₀_levels_[binding_eV,kinetic_eV,electrons,make-up]": [[9.4, 43.9, 2, "98% N 2p"], [9.9, 39.6, 2, "87% N 2p"], [10.7, 40.3, 2, "83% N 2p"], [12.5, 27.0, 2, "41% N 2p, 30% H 1s"], [13.3, 36.5, 2, "62% N 2p"], [13.9, 38.4, 2, "71% N 2p"], [16.2, 36.4, 2, "65% N 2p, 32% H 1s"], [16.6, 33.9, 4, "64% N 2p, 30% H 1s"], [18.1, 23.8, 2, "47% N 2p, 31% Ge 4s"], [26.1, 50.4, 4, "62% N 2s, 28% H 1s"], [26.9, 44.3, 2, "58% N 2s, 26% H 1s"], [391.3, 601.4, 6, "100% N 1s", "DFT's"]], "BEB_cross_section_Å²": {"10 eV": 0.0824, "12 eV": 0.705, "15 eV": 2.07, "20 eV": 4.7, "30 eV": 8.52, "50 eV": 11.7, "70 eV": 12.3, "100 eV": 11.9, "200 eV": 9.43, "500 eV": 5.51, "1000 eV": 3.33}, "its_peak": {"eV": 73, "Å²": 12.3}, "BEB_rate_coefficient_for_Maxwellian_electrons_m³_per_s": {"kT = 2 eV": 3.6e-16, "kT = 3 eV": 2.8e-15, "kT = 5 eV": 1.7e-14, "kT = 10 eV": 8.7e-14}, "agreement": "Its first level, at 9.43 eV, is 2% above ωB97M-V's vertical ionisation energy. Its peak is 11% above that on Hartree–Fock's levels, and its rate at kT = 3 eV is 26% above theirs."}, "in_ωB97M-V": {"dipole_moment_D": 1.0, "mean_polarisability_Å³": 8.79}, "atoms_in_ωB97X-D3(BJ)_Å": "Ge 0.000 0.000 0.000; H 1.336 -0.384 -0.663; N -0.220 -1.162 1.404; H 0.584 -1.309 1.996; H -1.039 -1.003 1.974; N 0.079 1.811 0.287; H -0.711 2.208 0.776; H 0.938 2.166 0.682; N -1.557 -0.194 -0.934; H -1.807 -1.144 -1.168; H -1.652 0.402 -1.744", "run_times": ["ωB97X-D3(BJ) relaxations of a neutral species, with its vibrations, and its single points in four functionals and with spin–orbit coupling, and its ions at that structure, its Hartree–Fock orbitals and its dipole in small fields, in PySCF (11 atoms): 652 s on 4 vCPUs (AMD EPYC).", "ωB97X-D3(BJ) single points of a neutral and its cation, with the neutral's Hartree–Fock orbitals and G0W0 levels, in PySCF (11 atoms): 46 s on 4 vCPUs (Intel Xeon)."]}